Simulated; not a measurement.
{"formula": "Na2Te2O5", "space_group": "C2/c", "property": "refractive index and optical absorption", "method": {"name": "r²SCAN by independent particles, moved to HSE06's gap, without excitons, local fields, phonons or spin–orbit coupling", "program": "dft", "known_error": "In our tests on 54 crystals with direct gaps over 1.2 eV, it missed the refractive index measured below the gap by 3% on average, while Abbe numbers were about a quarter too high, and absorption near the edge was often only half the measured."}, "notes": ["Local fields, which are strong in a molecule or a molecular ion, would lower the index most along its bonds, and can halve the birefringence. If p, d or f levels of Te form a band edge, spin–orbit coupling mixes them, which can brighten a weak or forbidden transition, though not one that parity forbids, and can shrink the spread between polarisations.", "Coordinates of k are in the reciprocal axes of the conventional cell.", "The remaining notes are on the crystal's structure and ground state.", "The gap in r²SCAN is typically 20 to 30% too narrow, by our tests."], "structure": {"cell": {"a": 23.513, "b": 4.894, "c": 9.741, "beta": 102.63}, "sites": [["Na", "8f", 0.0511, 0.0174, 0.4111], ["Na", "8f", 0.1709, 0.0068, 0.706], ["Te", "8f", 0.06, 0.4954, 0.1779], ["Te", "8f", 0.1896, 0.4114, 0.4537], ["O", "8f", 0.046, 0.47, 0.861], ["O", "8f", 0.0523, 0.1194, 0.1549], ["O", "8f", 0.1459, 0.4958, 0.248], ["O", "8f", 0.1475, 0.0989, 0.4621], ["O", "8f", 0.2469, 0.252, 0.3654]], "relaxed_in": "r²SCAN", "starting_structure": "a measured one from the Crystallography Open Database"}, "values": {"refractive_index_at_long_wavelengths": 1.94, "electronic_permittivity": 3.75, "refractive_index_at_589_nm": 1.99, "refractive_index_at_589_nm_by_polarisation": {"along b": 1.92, "at 16° from c": 1.95, "at 28° from a": 2.1}, "birefringence_at_long_wavelengths": 0.148, "birefringence_at_589_nm": 0.173, "abbe_number": 23, "onset_of_direct_absorption_at_1_per_μm_eV": 4.16, "onset_above_band_gap_eV": 0.07, "onset_of_direct_absorption_at_10_per_μm_eV": 4.58, "direct_absorption_at_589_nm_per_μm": 0, "efficiency_of_an_ideal_solar_cell_0.5_μm_thick_by_direct_absorption_percent": 0.0}, "ground_state": {"method": "r²SCAN", "program": "dft", "energy_above_hull_meV_per_atom": 0, "magnetic_order": "none"}, "notes_on_the_results": {"notes": ["Every transition is moved up by 0.72 eV, which makes the least direct gap 4.11 eV, as in HSE06. The band gap in HSE06 is 4.09 eV, and without phonons nothing is absorbed between the two.", "The transition across r²SCAN's least direct gap, at the zone-boundary point k = (0.5, 0.5, 0), is forbidden or nearly so: its Kane energy 2|p|²/m is under 0.01 eV. The first transition at that point whose mean Kane energy is 1 eV or more lies 0.08 eV higher.", "Some polarisation reaches 1 per μm at 4.15 eV, and at 4.49 eV all of them do, a spread of 0.35 eV. The first polarisation lies at 50° from a and the last along b, 90° apart.", "Up to 11 eV, the mean ε₂, smoothed by 0.1 eV, has peaks of 4.6 at 6.2 eV and 4.0 at 7.6 eV.", "The onsets share the error of HSE06's gap. In our tests on crystals other than halides to which it gave 4 to 6 eV, HSE06 missed 14 measured band gaps by 0.4 eV on average, nearly always too narrow, and 28 edges of absorption by as much, either way."]}, "run_times": {"this_property": ["HSE06 single point with band energies (36 atoms, 10 k-points, bands at 6 k-points): 46 s on 16 vCPUs (Intel Xeon).", "r²SCAN single point with independent-particle optics (36 atoms, 36 k-points, 274 bands, k·p interpolation between the k-points): 50 s on 16 vCPUs (AMD EPYC).", "r²SCAN single point with independent-particle optics (36 atoms, 36 k-points, 1 k-point for the optics, 58 empty bands): 23 s on 16 vCPUs (AMD EPYC).", "Together these used 32 vCPU-minutes."]}}